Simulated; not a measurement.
{"formula": "NiPd3Si4", "space_group": "P2_1/m", "property": "dilute substitutional solute", "of": {"solute": "P"}, "method": {"name": "r²SCAN supercell, relaxed in a fixed cell and corrected for its strain", "program": "dft", "known_error": "In pure non-magnetic metals, plain r²SCAN missed 22 measured heats of solution by 0.13 eV on average and up to 0.5, 32 changes of volume by 0.6 Å³ and up to 3.8, with transition metals' the worst, and 18 bindings with a vacancy by 0.07 eV and up to 0.2, and all three heats at saturation were 0.3 to 0.7 eV too high; no compound was checked."}, "notes": ["One atom of P took the place of one of Si or Ni or Pd in a supercell of 96 atoms that repeats every 10.9 Å, and the atoms were relaxed in the fixed cell. Each of eight unlike sites was calculated.", "No site between the atoms was calculated. Each relaxation kept its starting symmetry, so a lower form with less would have been missed. Zero-point motion and the entropy of vibrations are left out.", "An element's sites are numbered in the order in which the structure lists them."], "structure": {"cell": {"a": 5.471, "b": 3.431, "c": 12.009, "beta": 90.19}, "sites": [["Ni", "2e", 0.0029, 0.25, 0.1501], ["Pd", "2e", 0.0065, 0.25, 0.6601], ["Pd", "2e", 0.501, 0.25, 0.0936], ["Pd", "2e", 0.5048, 0.25, 0.5995], ["Si", "2e", 0.1565, 0.25, 0.9619], ["Si", "2e", 0.1767, 0.25, 0.463], ["Si", "2e", 0.6821, 0.25, 0.2787], ["Si", "2e", 0.6971, 0.25, 0.7975]], "relaxed_in": "r²SCAN", "starting_structure": "an ordered model of a disordered alloy, made by putting other elements into a structure from the Materials Project or the Crystallography Open Database and relaxing it with the learned potential PET-OMat"}, "values": {"replaces": "Si", "site": ["Si", "2e", 0.1565, 0.25, 0.9619], "heat_of_solution_from_its_element_eV": 0.31, "chemical_potential_of_the_replaced_atom_for_that_heat_from_its_element_eV": 0.0, "heat_of_solution_at_saturation_eV": 0.67, "change_of_volume_Å3_per_solute_atom": -0.1}, "ground_state": {"method": "r²SCAN", "program": "dft", "energy_above_hull_meV_per_atom": 37, "magnetic_order": "none"}, "notes_on_the_results": {"notes": ["Its heat of solution on Si1 is 0.31 eV, counted from black P (space group Cmce; measured enthalpies usually start from red P or else from white P, which lies higher). That is for the growth of the host that favours the solute most, with a chemical potential, counted from the element at 0 K, of 0.00 eV for Si, in equilibrium with solid NiSi₂ from the Materials Project and solid Pd₂Si from the Materials Project. It would be 0.42 eV on Si3, 0.46 eV on Si4, 0.53 eV on Si2, 1.55 eV on Ni, 1.57 eV on Pd1, 1.77 eV on Pd3 and 1.98 eV on Pd2, in the growth that favours each. At saturation the heat on Si1 is 0.67 eV, with chemical potentials, counted from the elements at 0 K, of −0.36 eV for P and 0.00 eV for Si, in equilibrium with solid NiSi₂ from the Materials Project, solid Pd₂Si from the Materials Project and solid SiP from the Materials Project. The higher that is, the less dissolves. The host lies 37 meV per atom above its competing phases, which set the chemical potentials. Its own atoms' are on average that much higher, and one element's may be several times that, which would shift the heats.", "Relaxing moves the nearest atoms: 3 Ni by 0.03 Å inwards on average; 3 Pd by under 0.01 Å on average; 2 Si by 0.02 Å outwards on average. By the cell's stress and the host's bulk modulus, each atom of P would hardly change the crystal's volume, by −0.1 Å³. No moment was put on the solute."]}, "run_times": {"this_property": ["Choice of a supercell: 2 s on 16 vCPUs (AMD EPYC).", "r²SCAN single point, 19 runs: from 22 s (16 atoms, 648 k-points) to 6.2 min (96 atoms, 108 k-points) on 16 vCPUs, summing to 65 min.", "r²SCAN relaxation in a fixed cell, 16 runs (96 atoms, 12 k-points): from 77 s (4 steps) to 3.4 min (11 steps) on 16 vCPUs (AMD EPYC), summing to 28 min.", "Together these used 25 vCPU-hours.", "Its runs, timed or not, include those on the perfect crystal, but not any shared ones behind its elements' energies and its competing phases."]}}